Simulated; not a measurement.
{"formula": "ScMgRu4Ga2", "space_group": "P4/mmm", "property": "Mössbauer parameters", "of": {"nucleus": "99Ru"}, "method": {"name": "r²SCAN", "program": "dft", "known_error": "In our tests its isomer shifts missed 11 measured ones by 0.06 mm/s on average, of a range of 1.9."}, "notes": ["The parameters are for atoms at rest. Velocities are for the γ ray of 89.4 keV. The coupling is eQVzz, for the excited level's tabulated quadrupole moment Q of +231 mb (Stone, IAEA, INDC(NDS)-0833, 2021).", "The hyperfine field rests on the calculated magnetic order, leaves out its orbital and dipolar parts, which can be as large, and isn't given as a value. In our tests on two oxides, with parallel spins, it was 0.9 and 2.9 times the measured one.", "The isomer shift is against Ru metal, from the density at the nucleus by a straight line that is fitted to the measured shifts of 11 sites. Four of those are complex ions, which we calculated in salts of our own choice. We haven't compared this nucleus's calculated couplings with measured ones.", "The gradients are those of the magnetic state, whose order, uneven filling of the orbitals or slight distortion can give a site a gradient or an asymmetry that the structure's symmetry forbids."], "caution": "The crystal's structure or ground state is in some doubt; see the notes after the results.", "structure": {"cell": {"a": 4.359, "c": 6.098}, "sites": [["Sc", "1a", 0, 0, 0], ["Mg", "1d", 0.5, 0.5, 0.5], ["Ru", "4i", 0, 0.5, 0.2588], ["Ga", "1b", 0, 0, 0.5], ["Ga", "1c", 0.5, 0.5, 0]], "relaxed_in": "r²SCAN", "starting_structure": "a calculated one from the Open Quantum Materials Database"}, "values": {"sites": {"Ru": {"isomer_shift_mm_per_s": -0.49, "quadrupole_coupling_mm_per_s": -0.16, "Vzz_1e21_V_per_m2": -2.05, "asymmetry": 0.58, "Vzz_axis": "at right angles to c", "contact_hyperfine_field_T": null}}}, "ground_state": {"method": "r²SCAN", "program": "dft", "energy_above_hull_meV_per_atom": 117, "magnetic_order": "ferromagnetic", "kind_of_order_is_decided_in_this_method": false}, "notes_on_the_results": {"notes": ["At Ru the calculation gives a contact hyperfine field of −6.3 T, counted as positive along the crystal's net spin moment.", "By Löwdin's projections, Ru's d orbitals hold 7.58 electrons, and dxy + dx²−y² − (dxz + dyz)/2 − dz² is −0.05, with z along the axis of Vzz. These counts move charge from anions to cations, so they compare only between sites with like neighbours, and to about 0.03 electron. A positive imbalance makes Vzz more positive, but uneven p orbitals, which aren't counted, often outweigh it.", "The remaining notes are on the crystal's structure and ground state.", "The magnetic order is undecided, since the lowest states are too close to rank with confidence. DFT often gives a metal weak moments that the real one lacks, so this one's may not be real.", "The ground state leaves out spin–orbit coupling, which is strong on Ru, and can change or remove the moments, and with them the order and any gap."]}, "run_times": {"this_property": ["r²SCAN single point with electric field gradients, 2 runs (8 atoms, spin-polarised): 22 s (1,694 k-points) and 76 s (3,380 k-points) on 16 vCPUs (Intel Xeon).", "r²SCAN single point (8 atoms, 768 k-points, spin-polarised): 78 s on 4 vCPUs (Intel Xeon).", "Together these used 31 vCPU-minutes."]}}